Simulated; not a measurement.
{"formula": "C14H18N4O4", "space_group": "P2_1/c", "property": "electric field gradients and quadrupole couplings", "method": {"name": "r²SCAN+rVV10", "program": "dft", "known_error": "In our tests on 74 crystals, 83 quadrupole couplings of various elements lay typically 10% from the measured ones, and within 25% four times in five, though small ones can be far off."}, "notes": ["The gradients are for atoms at rest. Vzz is the tensor's principal value of largest size. A coupling is the size of eQVzz/h, for the isotope's tabulated quadrupole moment Q (Stone, IAEA, INDC(NDS)-0833, 2021). A site's number counts its element's sites in the structure's order.", "Our tests had no ²H, and no ¹⁴N in a molecule. Where water or a CH₃, NH₃ or NH₄ group turns, a measured coupling is an average, and can be far smaller.", "The remaining notes are on the crystal's structure and ground state.", "In a crystal of molecules, the gap in r²SCAN+rVV10 was typically 35 to 45% narrower than by G₀W₀ in our tests."], "structure": {"cell": {"a": 6.249, "b": 16.688, "c": 6.55, "beta": 101.67}, "sites": [["C", "4e", 0.0234, 0.1377, 0.2372], ["C", "4e", 0.0986, 0.2221, 0.7359], ["C", "4e", 0.125, 0.7083, 0.8198], ["C", "4e", 0.1743, 0.1997, 0.265], ["C", "4e", 0.2213, 0.6254, 0.8506], ["C", "4e", 0.2626, 0.725, 0.3459], ["C", "4e", 0.3907, 0.0205, 0.9648], ["H", "4e", 0.0769, 0.0758, 0.2626], ["H", "4e", 0.1646, 0.0377, 0.6915], ["H", "4e", 0.2125, 0.1724, 0.7553], ["H", "4e", 0.2661, 0.507, 0.5374], ["H", "4e", 0.3134, 0.5463, 0.1966], ["H", "4e", 0.3464, 0.1861, 0.3162], ["H", "4e", 0.4043, 0.084, 1.005], ["H", "4e", 0.4377, 0.7344, 0.3909], ["H", "4e", 0.4294, 0.0453, 0.6619], ["O", "4e", 0.0952, 0.5659, 0.8207], ["O", "4e", 0.4263, 0.6209, 0.9067], ["N", "4e", 0.1928, 0.6496, 0.3178], ["N", "4e", 0.3214, 0.0134, 0.7362]], "relaxed_in": "r²SCAN+rVV10", "starting_structure": "a measured one from the Crystallography Open Database"}, "values": {"sites": {"C1": {"Vzz_1e21_V_per_m2": 3.24, "asymmetry": 0.61}, "C2": {"Vzz_1e21_V_per_m2": 3.89, "asymmetry": 0.09}, "C3": {"Vzz_1e21_V_per_m2": 2.64, "asymmetry": 0.31}, "C4": {"Vzz_1e21_V_per_m2": 3.03, "asymmetry": 0.03}, "C5": {"Vzz_1e21_V_per_m2": 3.64, "asymmetry": 0.18}, "C6": {"Vzz_1e21_V_per_m2": 3.33, "asymmetry": 0.5}, "C7": {"Vzz_1e21_V_per_m2": 3.21, "asymmetry": 0.38}, "H1": {"Vzz_1e21_V_per_m2": 2.66, "asymmetry": 0.08, "isotope": "2H", "quadrupole_coupling_size_MHz": 0.184, "highest_NQR_line_MHz": 0.142}, "H2": {"Vzz_1e21_V_per_m2": 2.25, "asymmetry": 0.01, "isotope": "2H", "quadrupole_coupling_size_MHz": 0.156, "highest_NQR_line_MHz": 0.117}, "H3": {"Vzz_1e21_V_per_m2": 2.91, "asymmetry": 0.03, "isotope": "2H", "quadrupole_coupling_size_MHz": 0.201, "highest_NQR_line_MHz": 0.152}, "H4": {"Vzz_1e21_V_per_m2": 2.6, "asymmetry": 0.07, "isotope": "2H", "quadrupole_coupling_size_MHz": 0.18, "highest_NQR_line_MHz": 0.138}, "H5": {"Vzz_1e21_V_per_m2": 2.99, "asymmetry": 0.05, "isotope": "2H", "quadrupole_coupling_size_MHz": 0.206, "highest_NQR_line_MHz": 0.157}, "H6": {"Vzz_1e21_V_per_m2": 2.79, "asymmetry": 0.07, "isotope": "2H", "quadrupole_coupling_size_MHz": 0.193, "highest_NQR_line_MHz": 0.148}, "H7": {"Vzz_1e21_V_per_m2": 2.69, "asymmetry": 0.08, "isotope": "2H", "quadrupole_coupling_size_MHz": 0.186, "highest_NQR_line_MHz": 0.143}, "H8": {"Vzz_1e21_V_per_m2": 2.81, "asymmetry": 0.04, "isotope": "2H", "quadrupole_coupling_size_MHz": 0.194, "highest_NQR_line_MHz": 0.147}, "H9": {"Vzz_1e21_V_per_m2": 2.06, "asymmetry": 0.05, "isotope": "2H", "quadrupole_coupling_size_MHz": 0.142, "highest_NQR_line_MHz": 0.108}, "O1": {"Vzz_1e21_V_per_m2": -13.1, "asymmetry": 0.53, "isotope": "17O", "quadrupole_coupling_size_MHz": 8.11, "highest_NQR_line_MHz": 2.32}, "O2": {"Vzz_1e21_V_per_m2": -12.9, "asymmetry": 0.51, "isotope": "17O", "quadrupole_coupling_size_MHz": 8.01, "highest_NQR_line_MHz": 2.3}, "N1": {"Vzz_1e21_V_per_m2": -9.26, "asymmetry": 0.28, "Vzz_axis": "at 59° to its shortest bond (to C)", "isotope": "14N", "quadrupole_coupling_size_MHz": 4.58, "highest_NQR_line_MHz": 3.75}, "N2": {"Vzz_1e21_V_per_m2": 3.02, "asymmetry": 0.47, "Vzz_axis": "towards a neighbouring C", "isotope": "14N", "quadrupole_coupling_size_MHz": 1.49, "highest_NQR_line_MHz": 1.3}}}, "ground_state": {"method": "r²SCAN+rVV10", "program": "dft", "energy_above_hull_meV_per_atom": 159, "magnetic_order": "none"}, "notes_on_the_results": {"notes": ["By Löwdin's projections, N1's p orbital along the axis of Vzz holds 1.61 electrons, and the two across it 1.16 each on average; N2's p orbital along the axis of Vzz holds 1.25 electrons, and the two across it 1.42 each on average. These counts move charge from anions to cations, so they compare only between sites with like neighbours, and to about 0.03 electron. In our tests such counts followed large changes of a gradient, but not always those of about 10%.", "The remaining notes are on the crystal's structure and ground state.", "Its volume ends 5% smaller than in the measured structure from which it began. The calculation leaves out thermal and zero-point expansion."]}, "run_times": {"this_property": ["r²SCAN+rVV10 single point with electric field gradients (80 atoms, 64 k-points): 34 s on 16 vCPUs (Intel Xeon).", "r²SCAN+rVV10 single point (80 atoms, 64 k-points): 49 s on 16 vCPUs (Intel Xeon).", "Together these used 22 vCPU-minutes."]}}